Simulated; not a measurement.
{"material": "amorphous Si₆₅Al₃₀B₅ oxynitride with 56% N", "nominal_atomic_percent": {"Al": 12.37, "B": 2.06, "N": 32.91, "O": 25.86, "Si": 26.8}, "how_its_cells_were_made": "The learned potential PET-MAD-S 1.6 cooled 6 melts of about 97 atoms (starting temperature 3900 to 4400 K) at 110 to 120 K/ps, with its pressure corrected to DFT's, to 45% of their starting temperature, and then to 300 K in a few ps. VASP, in r²SCAN+rVV10 without spin, then relaxed each glass's atoms and volume at 0 K. Springs kept the hot anions from pairing. So fast a quench leaves more disorder than a real glass has, and the composition may really crystallise or unmix.", "cell": "Number 1 of 6. One cell's values scatter about the glass's.", "atoms_in_the_cell": {"Al": 12, "B": 2, "N": 32, "O": 25, "Si": 26}, "structure": {"method": "A learned potential's quench, last relaxed in r²SCAN+rVV10 by our DFT code.", "cubic_cell_side_angstrom": 10.203, "positions_angstrom": {"Al": [[8.9, 5.57, 0.16], [7.67, 5.07, 5.86], [1.45, 8.56, 9.74], [3.28, 0.81, 3.87], [6.62, 3.27, 0.04], [3.68, 0.12, 9.35], [5.72, 9.19, 7.44], [2.02, 5.74, 4.51], [1.79, 1.33, 7.97], [3.9, 5.09, 0.17], [1.05, 4.61, 1.56], [5.46, 3.93, 7.57]], "B": [[3.48, 3.46, 5.45], [4.93, 9.29, 2.7]], "N": [[6.32, 1.59, 0.92], [9.83, 9.31, 8.9], [3.07, 5.81, 8.71], [3.52, 1.06, 7.79], [3.14, 9.9, 5.25], [7.38, 8.4, 7.49], [5.73, 0.41, 6.21], [10.16, 0.85, 3.89], [4.81, 0.44, 3.07], [7.65, 9.19, 4.76], [3.44, 8.37, 9.67], [9.22, 1.99, 9.0], [2.28, 2.02, 2.84], [10.2, 3.65, 2.83], [9.08, 5.89, 1.93], [8.11, 6.72, 5.12], [4.35, 8.05, 6.89], [8.89, 3.95, 6.88], [3.77, 3.98, 6.76], [8.34, 1.3, 6.19], [2.83, 4.3, 1.42], [1.64, 8.05, 7.94], [0.18, 4.64, 10.09], [4.59, 8.18, 3.62], [7.72, 9.7, 10.0], [0.74, 0.46, 6.78], [1.29, 3.24, 7.99], [5.42, 9.06, 1.31], [4.67, 6.4, 1.33], [5.11, 3.18, 2.96], [9.52, 8.4, 2.93], [2.93, 4.17, 4.33]], "O": [[3.6, 1.1, 0.64], [5.8, 7.25, 9.35], [6.77, 2.75, 8.2], [5.35, 5.61, 3.94], [7.02, 1.51, 3.79], [1.73, 0.25, 9.58], [1.31, 5.09, 6.32], [2.59, 7.17, 5.15], [6.21, 3.87, 5.67], [5.07, 4.02, 9.49], [1.13, 2.33, 0.46], [9.49, 0.58, 1.27], [9.77, 8.39, 6.27], [6.92, 7.28, 2.68], [0.72, 7.52, 0.76], [6.56, 5.52, 7.39], [7.67, 4.34, 3.88], [7.36, 4.95, 9.72], [8.4, 6.95, 9.25], [1.22, 6.14, 2.96], [7.78, 3.61, 1.43], [5.44, 10.03, 9.05], [1.5, 9.97, 1.94], [3.75, 2.09, 5.22], [0.55, 2.66, 5.35]], "Si": [[8.66, 4.33, 2.54], [4.07, 0.76, 6.26], [5.33, 6.82, 2.86], [6.21, 0.03, 0.31], [8.24, 2.44, 7.54], [0.72, 2.38, 3.58], [8.01, 7.84, 3.72], [0.29, 3.12, 9.51], [0.51, 9.08, 7.36], [3.73, 8.31, 5.22], [4.79, 7.78, 0.38], [2.52, 4.66, 7.62], [9.94, 1.04, 5.59], [9.14, 0.45, 9.88], [7.06, 0.57, 5.16], [0.08, 7.06, 2.17], [5.87, 1.65, 2.58], [10.14, 9.96, 2.55], [8.19, 8.15, 6.04], [6.0, 4.14, 4.05], [0.32, 3.8, 6.6], [8.29, 8.58, 8.89], [6.9, 6.22, 8.8], [2.07, 1.13, 1.1], [3.22, 7.49, 8.11], [3.37, 3.52, 2.78]]}}, "density": {"method": "The volume that VASP's r²SCAN+rVV10 gave after the learned potential's quench.", "known_error": "It was 4% from the measured density (root mean square) in 45 oxide glasses and dense films.", "g_per_cm3": 3.01}, "thermal_conductivity": {"method": "Calculated by the harmonic theory of Allen and Feldman, in r²SCAN+rVV10 without spin, by our plane-wave PAW DFT code. That relaxed the cell's atoms again at its volume, to 0.003 eV/Å, and found its force constants by perturbation theory, at 500 eV and Γ. They were interpolated to 4×4×4 wavevectors, with the long-ranged forces of the Born charges. A mode's diffusivity sums its couplings to the others by the heat flux, and we gave that sum's delta function a Gaussian's standard deviation of 1.8 meV, which is four spacings of the lower half of the modes. The modes have Bose–Einstein statistics, and the structure is frozen at every temperature. Anharmonicity, the long free paths of sound waves, any electrons' heat and a film's interfaces are left out.", "known_error": "It usually reads low, and it failed its check on films. For about 55 bulk oxide glasses at room temperature, it gave a median 0.8 of the measured value, and 0.65 to 1.1 for eight in ten. About a quarter of those were measured as diffusivities, which we multiplied by our own heat capacities. For 19 oxide and nitride films the median was 0.8 too, but that range was 0.5 to 1.6, and it predicted the changes between one laboratory's films no better than assuming none. In–Zn and In–Ga–Zn oxides read 0.45 to 0.75, and no oxide of Hf or Zr could be checked. Other temperatures are nearly unchecked, and the cold values can be much lower still, as Si₃N₄'s was at 100 K.", "cautions": ["Some of these results are doubtful; see the notes after them."], "at_300_k_w_per_m_k": 1.33, "along_x_y_and_z_at_300_k_w_per_m_k": [1.26, 1.29, 1.43], "by_temperature_w_per_m_k": {"100 K": 0.493, "150 K": 0.797, "200 K": 1.03, "250 K": 1.2, "300 K": 1.33, "400 K": 1.5, "500 K": 1.6, "600 K": 1.67}, "notes_on_the_results": {"cautions": ["In this cell, halving or doubling the Gaussian changes the value at 100 K by 12%."]}}, "dielectric_response": {"method": "Perturbation theory in r²SCAN+rVV10 by our DFT code, on a shifted 2×2×2 mesh, with the ions' part from the harmonic modes at Γ. One soft mode can dominate that part in a cell.", "known_error": "These weren't themselves checked against measurements. In 356 oxide cells both constants were a median 2% above those of a method in VASP, whose static constant erred by about 25% against measured oxides. That one was 1.6 to 1.8 times too high for five of nine films with much La or Zr, and only 0.4 to 0.6 of the four highest measured constants, those of Nb₂O₅, SrTa₂O₆, LaLuO₃ and a bismuth borate.", "electronic_dielectric_constant": 3.47, "static_dielectric_constant": 8.82, "mean_born_charges_e": {"Al": 2.87, "B": 2.05, "N": -2.3, "O": -1.99, "Si": 3.26}}, "run_times": ["r²SCAN+rVV10 relaxation, perturbation theory with a field and Allen–Feldman sums in our DFT code (97 atoms): 315 s on 16 vCPUs (AMD EPYC)."]}